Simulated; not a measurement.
{"formula": "LiMgAlH6", "space_group": "P4_2nm", "property": "Bader charges", "method": {"name": "r²SCAN, with Bader's analysis of the density", "program": "our DFT code", "known_error": "In our tests on over 100 crystals, our DFT code's and VASP's mean charges of an element differed by 0.01 e in the median, and by about 0.3 e at most, in perchlorates, where our DFT code's match a calculation with all the electrons."}, "notes": ["A Bader charge is not an oxidation state: in a salt it's usually smaller, and in an alloy it also counts how the atoms share the space.", "Our own script averages the atoms' charges, and gives any maximum of the density on a bond between two like atoms of a non-metal or metalloid to those atoms.", "The remaining notes are on the crystal's structure and ground state.", "The gap in r²SCAN is typically 20 to 30% too narrow, by our tests."], "structure": {"cell": {"a": 4.337, "c": 8.481}, "sites": [["Li", "2a", 0, 0, 0], ["Mg", "2a", 0, 0, 0.3331], ["Al", "2a", 0, 0, 0.6693], ["H", "4c", 0.1885, 0.1885, 0.8213], ["H", "4c", 0.1894, 0.1894, 0.5171], ["H", "4c", 0.2165, 0.2165, 0.1695]], "relaxed_in": "r²SCAN", "starting_structure": "a calculated one from the Alexandria database"}, "values": {"mean_charges_e": {"Li": 0.88, "Mg": 1.68, "Al": 2.38, "H": -0.82}, "mean_basin_volumes_Å3": {"Li": 3.4, "Mg": 5.8, "Al": 4.5, "H": 11.0}}, "ground_state": {"method": "r²SCAN", "program": "our DFT code", "energy_above_hull_meV_per_atom": 9, "magnetic_order": "none"}, "notes_on_the_results": {"notes": ["The remaining notes are on the crystal's structure and ground state.", "The crystal lies 9 meV per atom above another structure of this formula, one from the Materials Project in space group P321."]}, "run_times": {"this_property": ["Our DFT code, r²SCAN single point with Bader charges (18 atoms, 216 k-points): 26 s on 4 vCPUs (Intel Xeon)."]}}